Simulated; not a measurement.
{"formula": "Rb3PaPu2S6", "space_group": "C2/m", "property": "Bader charges", "method": {"name": "r²SCAN+rVV10, with Bader's analysis of the density", "program": "our DFT code", "known_error": "In our tests on over 100 crystals, our DFT code's and VASP's mean charges of an element differed by 0.01 e in the median, and by about 0.3 e at most, in perchlorates, where our DFT code's match a calculation with all the electrons."}, "notes": ["A Bader charge is not an oxidation state: in a salt it's usually smaller, and in an alloy it also counts how the atoms share the space.", "Our own script averages the atoms' charges, and gives any maximum of the density on a bond between two like atoms of a non-metal or metalloid to those atoms.", "Electrons between the atoms, as in an electride, count as an atom's unless the density has a maximum there.", "The values leave out spin–orbit coupling.", "The remaining notes are on the crystal's structure and ground state.", "Few compounds of Pa have been made, so a missing competing phase is likelier than usual.", "A partly filled 5f shell has several states in r²SCAN, and a calculation can end in one that is up to 0.1 eV per atom above the lowest, with another gap and another ranking of the magnetic orders.", "The ground state's moments on protactinium and plutonium are the spins alone, without the orbital moments that spin–orbit coupling brings. The real moments on protactinium and plutonium, and their order, may be quite different, or they may vanish.", "r²SCAN puts the filled 5f levels of protactinium and plutonium too high and the empty ones too low, which can close a gap, and then makes its magnetic order unreliable.", "r²SCAN+rVV10 can give a metal moments that are too large, or that the real one lacks, and can choose the wrong order."], "caution": "The crystal's structure or ground state is in some doubt; see the notes after the results.", "values": {"mean_charges_e": {"Rb": 0.79, "Pa": 2.18, "Pu": 1.7, "S": -1.33}, "mean_basin_volumes_Å3": {"Rb": 27.7, "Pa": 20.8, "Pu": 21.8, "S": 32.2}}, "structure": {"cell": {"a": 7.175, "b": 12.498, "c": 7.967, "beta": 107.62}, "sites": [["Rb", "2a", 0, 0, 0], ["Rb", "4g", 0, 0.3308, 0], ["Pa", "2d", 0, 0.5, 0.5], ["Pu", "4h", 0, 0.1665, 0.5], ["S", "4i", 0.2403, 0, 0.6966], ["S", "8j", 0.227, 0.3381, 0.6967]], "relaxed_in": "r²SCAN+rVV10", "starting_structure": "a calculated one from the Alexandria database"}, "ground_state": {"method": "r²SCAN+rVV10", "program": "our DFT code", "energy_above_hull_meV_per_atom": 0, "magnetic_order": "ferromagnetic", "kind_of_order_is_decided_in_this_method": false}, "notes_on_the_results": {"notes": ["The remaining notes are on the crystal's structure and ground state.", "The magnetic order is undecided, since the lowest states are too close to rank with confidence."]}, "run_times": {"this_property": ["Our DFT code, r²SCAN+rVV10 single point with Bader charges (12 atoms, 294 k-points, spin-polarised): 8.1 min on 16 vCPUs (Intel Xeon)."]}}